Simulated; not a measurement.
{"material": "ScNi₂Ga on InP(110)", "family": "metallic compounds on III–V and II–VI semiconductors", "design": {"semiconductor": "InP", "face": "(110)", "contact": "ScNi2Ga"}, "name": "ScNi₂Ga on InP(110)", "semiconductor": "InP", "semiconductor_face": "(110)", "contact": "ScNi2Ga", "contact_structure": "relaxed from COD 1523490", "contact_space_group": "Fm-3m", "spin": "none, so any magnetic order is left out", "terminating_element": null, "segregated_element": null, "method": "Periodic cells of alternating semiconductor and contact, each with two interfaces and its own orientation of the contact, which takes the strain. The learned potential PET-MAD chose each cell's endings and arrangement. Our DFT code then relaxed all but the semiconductor's middle in r²SCAN (PAW, 480 eV). A barrier joins r²SCAN's Fermi level to the bulk's HSE06 band edges through the electrostatic potential in that middle, with spin–orbit coupling in the valence edge. It and the interface energy are means of the cell's two interfaces. The interface energy is against the bulk semiconductor and the strained contact, whose strain energy is the learned potential's, at the chemical potentials given, which are in the middle of any range that is left free, and against the pure element for any added atoms. That with no reservoir has each cell at the potentials that favour it least, of those that the two crystals allow. A relaxation has settled once its forces are under 0.12 eV/Å and the next step promises under 0.03 eV, or once they are under 0.35 eV/Å and two steps have gained under 0.03 eV.", "check_against_measurements": {"summary": "This method failed its comparison with measurements on such contacts. Against 47 published barriers of cleanly laid contacts on III–V crystals, nearly all pure metals and two on an antimony-covered face, it was 0.30 eV off (root mean square), and 0.19 eV too low on average. The difference between two contacts on one crystal was 0.22 eV off, which is worse than the 0.17 eV of predicting none, though the difference between two semiconductors under one metal did beat that. These compounds, the ordered alloys and interface energies are unchecked. So these values are this method's, and aren't known to be a real contact's.", "properties": {}}, "notes": ["every interface is clean and at 0 K; the search lets the outer 3 to 4 Å of each crystal mix, which for a reactive metal can take up most or all of the contact, as that may be only 11 Å thick", "the search is short and can miss the lowest arrangement, and the barriers have no image lowering or band bending", "the k-mesh is shifted to leave out the zone's centre, so states at a band's very edge aren't sampled; a negative barrier means that the Fermi level lies in the band, and its size is rough", "VASP supplied the band edges' small steps from the k-mesh to the true extrema, and the spin–orbit shift"], "caution": "Some of these results are doubtful; see the notes after them.", "electron_barrier_eV": 0.07, "hole_barrier_eV": 1.27, "hse06_band_gap_eV": 1.34, "interface_energy_J_per_m2": -0.51, "interface_energy_with_no_reservoir_J_per_m2": 0.47, "values_are": "means over the cells", "cells_without_a_result": 0, "barrier_standard_error_eV": 0.14, "barrier_standard_error_is": "from the 0.14 eV by which such a contact's cells usually scatter", "chemical_potentials_against_the_elements_eV": {"In": -0.38, "P": -0.38, "Sc": -0.76, "Ni": -0.38, "Ga": -0.76}, "cells": [{"contact_face": "(110)", "contact_strains_percent": [-1.4, -1.4], "area_angstrom2": 49.3, "formula": "Ga12In23Ni27P26Sc16", "electron_barrier_eV": 0.07, "hole_barrier_eV": 1.27, "interface_energy_J_per_m2": -0.51, "depth_of_the_deepest_atom_whose_bonding_differs_from_the_bulks_angstrom": 4.2, "k_mesh": [4, 4, 1], "largest_force_eV_per_angstrom": 0.051, "relaxation_settled": true, "thickest_mixed_layer_angstrom": 2.3, "contact_atoms": 55, "contact_atoms_over_3.6_angstrom_from_the_semiconductors": 34, "structure_from_the_learned_potential": {"lattice_angstrom": [[4.174, 5.904, 0.0], [-4.174, 5.904, 0.0], [2.514, -2.063, 40.153]], "species": ["Sc", "Ga", "Ga", "Ni", "Ni", "Sc", "Ni", "Ni", "Ga", "Ni", "Ni", "Ga", "Ni", "Sc", "Sc", "In", "P", "P", "Ni", "Sc", "P", "P", "In", "In", "In", "P", "In", "P", "P", "P", "In", "In", "In", "In", "P", "P", "In", "In", "P", "P", "In", "In", "P", "P", "In", "In", "P", "P", "In", "In", "P", "P", "In", "In", "P", "P", "P", "P", "In", "In", "In", "In", "Sc", "P", "P", "Ni", "Sc", "Sc", "Ni", "Ni", "P", "P", "Ni", "Ni", "Sc", "Ni", "Sc", "Ga", "Ga", "Ni", "Ni", "Ni", "Sc", "Sc", "Ni", "Ni", "Ga", "Ga", "Ni", "Ni", "Sc", "Sc", "Ni", "Ni", "Ga", "Ga", "Ni", "Ni", "Sc", "Sc", "Ni", "Ni", "Ga", "Ga"], "cartesian_positions_angstrom": [[-0.39, 7.687, -17.724], [-0.297, 10.714, -17.658], [-0.285, 4.804, -17.635], [1.82, 3.425, -17.722], [1.821, 6.282, -17.713], [-0.201, 1.868, -17.545], [1.766, 9.245, -17.632], [-2.381, 5.96, -17.151], [1.726, 7.683, -15.759], [-0.33, 9.108, -15.652], [-0.288, 6.333, -15.489], [-2.326, 7.698, -15.458], [3.976, 6.098, -15.448], [1.755, 4.781, -15.516], [-2.268, 4.593, -15.096], [-0.588, 2.244, -13.82], [-0.434, 10.463, -13.716], [-0.037, 4.876, -13.649], [1.801, 3.268, -13.365], [0.071, 7.881, -13.346], [-2.108, 7.586, -11.716], [2.108, 7.448, -11.562], [0.061, 11.761, -11.506], [-0.014, 5.837, -11.268], [-2.056, 8.838, -9.477], [0.023, 10.334, -9.403], [2.079, 8.827, -9.414], [0.001, 4.376, -9.281], [-2.086, 7.406, -7.347], [2.097, 7.377, -7.318], [0.013, 11.81, -7.295], [-0.006, 5.94, -7.248], [-2.087, 8.855, -5.218], [-2.087, 2.952, -5.218], [0.0, 10.331, -5.218], [0.0, 4.428, -5.218], [-4.174, 5.904, -3.131], [0.0, 5.904, -3.131], [-2.087, 7.38, -3.131], [2.087, 7.38, -3.131], [-2.087, 8.855, -1.044], [-2.087, 2.952, -1.044], [0.0, 10.331, -1.044], [0.0, 4.428, -1.044], [-4.174, 5.904, 1.044], [0.0, 5.904, 1.044], [-2.087, 7.38, 1.044], [2.087, 7.38, 1.044], [-2.087, 8.855, 3.131], [-2.087, 2.952, 3.131], [0.0, 10.331, 3.131], [0.0, 4.428, 3.131], [-4.174, 5.904, 5.218], [0.0, 5.904, 5.218], [-2.087, 7.38, 5.218], [2.087, 7.38, 5.218], [-0.024, 10.413, 7.39], [0.014, 4.463, 7.288], [2.075, 8.839, 7.317], [2.087, 2.905, 7.368], [-2.246, 6.012, 8.598], [2.722, 5.701, 9.535], [0.053, 4.303, 9.85], [2.305, 8.371, 9.909], [-2.129, 8.369, 10.206], [-1.857, 6.267, 11.068], [0.156, 8.145, 11.403], [0.013, 1.835, 11.653], [2.256, 4.185, 11.662], [-1.948, 3.922, 11.728], [0.284, 11.106, 11.867], [0.071, 5.609, 12.172], [0.157, 3.743, 13.256], [0.117, 9.595, 13.414], [2.306, 5.571, 13.869], [0.129, 7.09, 13.934], [-2.026, 5.538, 13.902], [-1.964, 8.542, 13.9], [2.234, 8.526, 13.911], [0.15, 1.312, 14.171], [-1.937, 7.148, 16.017], [2.213, 7.137, 15.991], [0.145, 8.725, 15.971], [0.136, 2.853, 16.038], [2.236, 4.325, 16.159], [-1.956, 4.319, 16.209], [0.143, 11.663, 16.154], [0.134, 5.746, 16.084], [0.13, 10.147, 18.174], [0.14, 4.248, 18.238], [-1.952, 5.773, 18.256], [2.227, 5.777, 18.216], [0.131, 1.408, 18.3], [0.146, 7.292, 18.134], [-1.954, 8.679, 18.189], [2.229, 8.702, 18.219], [-1.966, 7.177, 20.454], [2.244, 7.225, 20.362], [0.131, 8.692, 20.309], [0.148, 2.856, 20.445], [2.253, 4.287, 20.25], [-1.977, 4.329, 20.393], [0.135, 11.665, 20.38], [0.13, 5.772, 20.313]]}, "structure_relaxed_in_r2scan": {"lattice_angstrom": [[4.174, 5.904, 0.0], [-4.174, 5.904, 0.0], [2.536, -2.115, 40.212]], "species": ["Sc", "Ga", "Ga", "Ni", "Ni", "Sc", "Ni", "Ni", "Ga", "Ni", "Ni", "Ga", "Ni", "Sc", "Sc", "In", "P", "P", "Ni", "Sc", "P", "P", "In", "In", "In", "P", "In", "P", "P", "P", "In", "In", "In", "In", "P", "P", "In", "In", "P", "P", "In", "In", "P", "P", "In", "In", "P", "P", "In", "In", "P", "P", "In", "In", "P", "P", "P", "P", "In", "In", "In", "In", "Sc", "P", "P", "Ni", "Sc", "Sc", "Ni", "Ni", "P", "P", "Ni", "Ni", "Sc", "Ni", "Sc", "Ga", "Ga", "Ni", "Ni", "Ni", "Sc", "Sc", "Ni", "Ni", "Ga", "Ga", "Ni", "Ni", "Sc", "Sc", "Ni", "Ni", "Ga", "Ga", "Ni", "Ni", "Sc", "Sc", "Ni", "Ni", "Ga", "Ga"], "cartesian_positions_angstrom": [[-0.432, 7.673, -17.749], [-0.297, 10.726, -17.673], [-0.29, 4.802, -17.665], [1.82, 3.495, -17.768], [1.812, 6.294, -17.74], [-0.18, 1.86, -17.549], [1.746, 9.235, -17.636], [-2.368, 5.892, -17.102], [1.714, 7.688, -15.761], [-0.365, 9.086, -15.672], [-0.287, 6.322, -15.474], [-2.331, 7.687, -15.49], [4.014, 6.084, -15.407], [1.765, 4.789, -15.539], [-2.258, 4.552, -15.067], [-0.563, 2.24, -13.847], [-0.432, 10.452, -13.72], [-0.036, 4.897, -13.65], [1.823, 3.262, -13.376], [0.113, 7.881, -13.347], [-2.118, 7.605, -11.711], [2.107, 7.435, -11.552], [0.065, 11.767, -11.514], [-0.04, 5.836, -11.27], [-2.055, 8.831, -9.478], [0.021, 10.337, -9.397], [2.079, 8.825, -9.421], [-0.0, 4.378, -9.272], [-2.089, 7.406, -7.33], [2.096, 7.382, -7.309], [0.012, 11.806, -7.307], [-0.006, 5.939, -7.257], [-2.087, 8.855, -5.218], [-2.087, 2.952, -5.218], [0.0, 10.331, -5.218], [0.0, 4.428, -5.218], [-4.174, 5.904, -3.131], [0.0, 5.904, -3.131], [-2.087, 7.38, -3.131], [2.087, 7.38, -3.131], [-2.087, 8.855, -1.044], [-2.087, 2.952, -1.044], [0.0, 10.331, -1.044], [0.0, 4.428, -1.044], [-4.174, 5.904, 1.044], [0.0, 5.904, 1.044], [-2.087, 7.38, 1.044], [2.087, 7.38, 1.044], [-2.087, 8.855, 3.131], [-2.087, 2.952, 3.131], [0.0, 10.331, 3.131], [0.0, 4.428, 3.131], [-4.174, 5.904, 5.218], [0.0, 5.904, 5.218], [-2.087, 7.38, 5.218], [2.087, 7.38, 5.218], [-0.033, 10.454, 7.41], [0.015, 4.474, 7.276], [2.068, 8.889, 7.307], [2.103, 2.937, 7.38], [-2.203, 6.047, 8.574], [2.731, 5.709, 9.58], [0.075, 4.355, 9.826], [2.328, 8.373, 9.882], [-2.114, 8.395, 10.165], [-1.906, 6.265, 11.085], [0.156, 8.112, 11.378], [0.039, 1.901, 11.65], [2.259, 4.156, 11.676], [-1.938, 3.906, 11.718], [0.268, 11.168, 11.93], [0.043, 5.564, 12.149], [0.146, 3.751, 13.321], [0.131, 9.569, 13.37], [2.293, 5.534, 13.85], [0.12, 7.068, 13.882], [-2.023, 5.495, 13.92], [-1.967, 8.528, 13.919], [2.236, 8.512, 13.917], [0.144, 1.262, 14.157], [-1.938, 7.101, 16.008], [2.208, 7.064, 15.941], [0.146, 8.703, 15.939], [0.124, 2.818, 16.042], [2.22, 4.314, 16.155], [-1.953, 4.319, 16.235], [0.14, 11.638, 16.158], [0.129, 5.716, 16.087], [0.132, 10.113, 18.152], [0.145, 4.209, 18.279], [-1.956, 5.774, 18.278], [2.231, 5.785, 18.211], [0.136, 1.439, 18.322], [0.145, 7.314, 18.104], [-1.948, 8.674, 18.19], [2.229, 8.696, 18.24], [-1.952, 7.111, 20.511], [2.238, 7.175, 20.414], [0.129, 8.673, 20.313], [0.154, 2.832, 20.51], [2.251, 4.298, 20.222], [-1.971, 4.336, 20.399], [0.13, 11.645, 20.395], [0.142, 5.757, 20.328]]}}], "notes_on_the_results": {"notes": ["in cell 1 the two interfaces together are rich in the semiconductor's anions, as the search could choose among a face's endings and add atoms; a real contact with fewer to draw on could have another barrier", "at electron barriers under 0.09 eV the Fermi level is inside r²SCAN's own conduction band, whose electrons may hold the barrier up", "in its cell the two crystals have mixed, so the interface isn't abrupt: the barrier there is that of the mixed layer found, and not of the contact's own crystal and face, and the interface energy includes the heat of that reaction, as far as this thin cell and short search let it go", "the search could add or remove atoms at the chemical potentials given, as if from a reservoir, and the interface energy includes what that gained; had the two crystals been their only source, with pure elements left over, the same cells would give 0.47 J/m², or less if those elements reacted in turn"]}, "run_times": ["structure search with the learned potential PET-MAD, 3 runs (104 to 159 atoms): 476 to 719 s each on 16 vCPUs (AMD EPYC, Intel Xeon).", "r²SCAN relaxation in our DFT code (104 atoms): 124 s on 16 vCPUs (Intel Xeon).", "r²SCAN single point in our DFT code (104 atoms): 658 s on 16 vCPUs (Intel Xeon)."]}